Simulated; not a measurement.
{"formula": "MgRh2Ga2", "space_group": "P4/mbm", "property": "orbital make-up of the electronic states", "method": {"name": "r²SCAN, with Löwdin's projections of the states", "program": "our DFT code", "known_error": "In our tests on 61 crystals, our DFT code and VASP agreed within 0.05 eV on a centre and 1 point on a share nine times in ten, but another choice of orbitals often changes a share by 10 to 60% of itself, and typically moves a centre by 0.1 eV, or by 0.3 for an early metal's d and 0.7 for a metal's p."}, "notes": ["Our DFT code projects the states on free atoms' orbitals, made orthogonal by Löwdin's method, and our own script averages over energy, so counts and shares are approximate.", "A shell's centre is the mean energy of the middle 80% of its filled states, over all its element's atoms, and its marks are the means around their 10% and 90% points. Its count includes its share of the bonds, so a formally empty shell has one too.", "Energies are from the Fermi level, and states are counted down to −12 eV, or −17 for Ga 4s and Ga 4p. A shell may have gaps between its marks, so its centre is a mean and needn't be a level. Weight in a distant band can pull a mark far out, and the centre too.", "Densities of states are of both spins, and are converged to about 5%, except beside narrow peaks and in dips. Those at the Fermi level are averaged over about 0.1 eV, so beside a steep edge they take in its tail.", "The rest of the states lies in shells that aren't named, such as most elements' outer s, or in no orbital, as between the atoms. Most metals' empty p shells aren't projected on, so their neighbours' counts and shares take in part of that weight."], "values": {"filled_shells": {"Rh 4d": {"electrons_per_atom": 8.5, "centre_eV": -2.69, "lower_mark_eV": -4.8, "upper_mark_eV": -1.2}, "Ga 4s": {"electrons_per_atom": 1.1, "centre_eV": -7.59, "lower_mark_eV": -9.9, "upper_mark_eV": -4.0}, "Ga 4p": {"electrons_per_atom": 2.3, "centre_eV": -3.96, "lower_mark_eV": -7.7, "upper_mark_eV": -1.0}}, "states_at_the_fermi_level_per_eV_per_atom": 0.28, "mean_states_per_eV_per_atom_in_ranges_from_the_fermi_level": {"−1.5 to 0 eV": 0.49, "−0.3 to 0 eV": 0.3, "0 to 0.3 eV": 0.27, "0 to 1.5 eV": 0.29}, "shares_at_the_fermi_level_percent": {"Rh 4d": 50, "Ga 4p": 33, "Ga 4s": 3, "the rest": 14}, "states_at_the_fermi_level_per_eV_per_atom_of_its_element": {"Rh 4d": 0.35, "Ga 4s": 0.022, "Ga 4p": 0.23}}, "structure": {"cell": {"a": 7.149, "c": 2.904}, "sites": [["Mg", "2a", 0, 0, 0], ["Rh", "4h", 0.1639, 0.6639, 0.5], ["Ga", "4g", 0.3669, 0.8669, 0]], "relaxed_in": "r²SCAN", "starting_structure": "a calculated one from the Open Quantum Materials Database"}, "ground_state": {"method": "r²SCAN", "program": "our DFT code", "energy_above_hull_meV_per_atom": 19, "magnetic_order": "none"}, "notes_on_the_results": {"notes": ["Within 1.5 eV of the Fermi level the density of states, per eV and atom and averaged over about 0.1 eV, is highest (1.19) at the lower end of that range. Within 1.5 eV of the Fermi level it is lowest (0.22) at +0.60 eV."]}, "run_times": {"this_property": ["Our DFT code, r²SCAN single point with density of states (10 atoms, 300 k-points, 1,863-point k-mesh for the density of states): 15 s on 16 vCPUs (AMD EPYC)."]}}